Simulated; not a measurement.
{"film": "Mo", "face": "Mo(110)", "precursor": "MoF5", "co_reactants": ["B2H6"], "about": "A calculated cycle of thermal atomic layer deposition (ALD), in growth on one face of the film itself, so it says nothing of nucleation on another material. Its values are calculated, and use a measurement only where they say so. The precursor and the process may never have been tried, and volatility wasn't calculated. * marks an adsorbed species, (g) a gas and (s) a solid. Formulas show which atoms are joined, and no multiple bonds.", "caveat": "In rev-vdW-DF2's tests of this slab with Cl, CO and an adatom, a finer k-mesh than the energies' moved an energy of adsorption by up to 0.03 eV (1.5%), a wider cell (where the site was the same) by 0.02 eV (0.8%), and more held layers by 0.02 eV (0.9%), where the percentages are of those energies' mean size.", "series": ["Thermal ALD on Mo(110) with B2H6, in which the metal's precursor changes", "Thermal ALD on Mo(110) from MoF5, in which the co-reactant changes", "Thermal ALD from MoF5 and B2H6, in which the film or its face changes"], "conditions": "MoF5 at 10 Pa for 2 s, then B2H6 at 100 Pa for 10 s, each followed by 5 s in vacuum. Single MoF5 units are in equilibrium with larger molecules, which are taken to land as such units with no barrier. Single BH3 units are in equilibrium with larger molecules, which are taken to land as such units with no barrier.", "method": {"slab": "The slab was cut from the crystal at rev-vdW-DF2's lattice (a = 3.149 Å), and is 6.7 Å thick, with its lowest 50% of atoms held.", "dft": "Plane-wave PAW DFT in our DFT code. Each adsorbed fragment and each step was calculated alone on a slab about 11 to 14 Å wide. Learned potentials proposed poses and paths, and rev-vdW-DF2 gave the structures and the adsorbates' harmonic vibrations. r²SCAN+rVV10, optB88-vdW and RPBE are single points on those. optB88-vdW is close kin to rev-vdW-DF2, so their agreement shows little. RPBE has no dispersion, and can leave a molecule unbound on those structures, which acts as a false barrier to its landing, so its kinetics means little for bulky precursors.", "network": "The steps were listed by rule: the loss of each ligand, the scissions of small fragments, chosen transfers of H and of ligands, and the ways to volatile products. A step outside that list may be faster. A metal complex or silane that any of our cycles doses is taken only in the pose in which it lands, even where a step makes it on the face. Some have a form that is lower by 0.2 to about 2 eV, so such a step can be far too slow.", "rates": "Harmonic transition-state theory, on the adsorbates' own modes less a saddle's lowest, with those under 50 cm⁻¹ raised to that, and ideal gases with their full entropy. There's no tunnelling, and equivalent paths count once. Diffusion and a molecule's landing in its adsorbed state are assumed to have no barrier. An atom joins or leaves a solid, with no barrier, as a bare adatom. On a flat face a lone one usually lies well above the solid, so the last ligand may leave more easily at a real step or island. A metal atom can also do so with one of the face's O, as at a kink, and in a further run with one halogen. Either can give etching, which may or may not be real. Where DFT's layers of a compound film's own elements, or of Al or Zn, gather into islands, atoms also pass straight between those and the solids, which can speed etching as well as growth, though a step's values are a lone adatom's. Other atoms first have to leave theirs.", "simulation": "Our own mean-field rate equations, with 15 sites a nm² and nothing fitted to measurements, ran from the clean face for up to 100 cycles. Residues can go on building up for thousands, so even a growth that isn't marked as still changing may later fall, or stop. By-products never return, one with a metal, Si or B but no C or H leaves no faster than its vapour pressure in that functional allows (where it isn't also a reactant, and the calculated solids and 100 Pa of O2 can make it up; RPBE's is often many powers of ten above the others', and can give false etching), and the face keeps its structure. In a cycle, residues stay on top and block the face, and a solid that their chemical potentials favour is only noted. The precursor was also run by itself, on the steps that all its cycles on this face share, and once more with its metal's carbides, nitrides, oxides and phosphides free to grow and one atomic layer of the film within reach. Any carbon of its own can also become graphite, with no barrier, in a third such run, and in no other. In those three its own O, and its N except on a nitride, are crowded as its other fragments are. No other solid has a surface of its own, so the model can miss the growth of an oxide that ends a real window. The cycles ended sooner only where they repeated exactly, or were very slow to integrate. Any others are marked as still changing if their deposit varied by over 5% plus 0.005 atoms a nm² in the last 30, unless they swing. A swing's mean can depend on the time steps. Si or B that nothing takes up stays adsorbed, so its dose limits itself by assumption. Bare foreign adatoms that are under 1e-20 a site name no solid, unless the face also holds islands of them, or bare carbon chains.", "crowding": "A fragment's binding weakens as in DFT's layers of it, or of one with the same two or more atoms other than H, and steeply beyond the densest, which a small cell can make too sharp for a large ligand. Any other, and NH3, is raised by the layer's spreading pressure times its van der Waals footprint, and if it's volatile by at most its binding. Any attraction in DFT's layers is left out, unless single atoms gather into islands. A gas with a calculated vapour pressure counts as volatile above 1e-4 Pa, a sharp switch that can itself start or stop the growth. Only this cycle's own layers lend their curves, so another cycle on this face may crowd the same fragment differently. A molecule that may lie on top of the layer takes almost no room, so one that evaporates slowly can pile up past a layer. A metal complex's saddle is raised as its reactants are, and any other by the mean of its two sides. There are no hydrogen bonds between unlike species, so NH3 and H2O are hindered too much. In 5678 of our rev-vdW-DF2 calculations of a fragment or a saddle in a layer of another, made after this rule was chosen, the mean rise was 0.52 eV, and 0.80 eV by this rule, whose mean error was 0.50 eV (77% of the rises' mean size). 40% of those layers were of O, CO, Cl or F, and 75% on pure metals. A full layer can jam, since a step's products need their whole size in it, which can give a false lack of growth. Growth can be very sensitive to those sizes: making one residue 7% smaller cut one cycle's a hundredfold, and giving fragments that differ only in H their own sizes, in place of one, moved some onsets by over 200 K, in several functionals alike. The model also assumes that H crowds only H, that bare metal atoms crowd only each other, that a co-reactant's own O, N, halogen, Si, B, Al or Zn species crowd only each other (but for O beside a halide or oxide precursor), and that all the rest crowd each other. In DFT's layers those groups do crowd each other. The assumption stands in for a real layer's defects and for reactions on top of it, so the groups' amounts can add up to more than a real face holds. One further run has a single group. B with one or two H or halogens and no layer of its own is assumed to be crowded as B is, since by its footprint a full layer of B could never leave."}, "checks_against_measurements": ["This model missed our pass mark against published processes (70% of each outcome right, and temperatures within 50 K, better than guessing their median and 75% in order). So did an earlier version, whose cases guided its changes. It ran at its own doses, on flat faces, and is fitted to no case, but wasn't built blind to any. Growth counted, self-limited or not, at any temperature that the paper tried, unless one foreign solid stayed favoured. The figures are rev-vdW-DF2's. Its new cases are too few for a pass. Of 6 processes that grew the metal, it grew it in 3, but all of those are just old cases with one more dose. In 6 that grew an oxide or a nitride, it grew no metal, but nothing else either. For 7 precursors, its temperatures of decomposition were a mean 219 K from the published ones (42% of the absolute temperature; +162 K with its sign), or 120 K (23%; +40 K) if their carbon can become graphite, against 85 K for guessing their median. Many of the published ones are only upper bounds, and one is disputed. On the old cases, which are no test of the changes, it grew the metal in 19 of the 24 that did (RPBE in 4, and rev-vdW-DF2 in 2 if every adsorbate crowds every other), and wrongly in 3 of the 11 that didn't. It was off by 78 K (16%; +58 K) in 18 lowest reported temperatures of growth, against 47 K for guessing, and by 267 K (50%; +255 K) in 8 of decomposition, or 126 K (24%; +37 K) with graphite, against 86 K. Temperatures outside 50 to 650 °C count as those ends, and without graphite 9 of the 15 precursors didn't decompose below 650 °C. Most of the processes that grew the metal burn the ligands of Ru, Rh or Ir, and none confirms the model's growth from a chloride, or of a silicide or an aluminide.", "Against the tabulated enthalpies of 26 whole reactions of 12 precursors (halides, carbonyls and RuO₄), for each molecule of precursor, the mean absolute error was 1.57 eV (47% of the mean size) in rev-vdW-DF2, 1.59 (47%) in r²SCAN+rVV10, 1.94 (57%) in optB88-vdW and 1.76 (52%) in RPBE. Every one was too far uphill in every method, so the methods' spread doesn't show this error. VASP repeated three of them in all but RPBE, and was a further 0.05 to 0.36 eV uphill (2% to 13% of the error). In rev-vdW-DF2, 93 differences between them of over 0.3 eV (5.1 on average) were 15% off, and 95% had the right sign. So rev-vdW-DF2 missed our pass mark (0.5 eV and 15%). For 3 that burn two precursors' ligands, the mean absolute error was 5.53 eV (8.9% of the mean size) in rev-vdW-DF2, 4.46 (7.1%) in r²SCAN+rVV10, 5.67 (9.1%) in optB88-vdW and 4.88 (7.8%) in RPBE. So rev-vdW-DF2 missed our pass mark (the same).", "Against 15 barriers of small molecules on Ru, Rh, Ir and NiAl, derived from measurements (three are those of functionals that match molecular beams, one of them RPBE), the mean absolute error was 0.41 eV (46% of the mean size) in rev-vdW-DF2, 0.50 (55%) in r²SCAN+rVV10, 0.35 (39%) in optB88-vdW and 0.16 (18%) in RPBE. On average rev-vdW-DF2 put the 7 from the gas 0.56 eV (77%) too low, the 5 splittings on the surface 0.29 eV (31%) too low and the 3 recombinations 0.28 eV (22%) too high. In rev-vdW-DF2, 29 differences between them of over 0.2 eV (0.87 on average) were 58% off, and 86% had the right sign. So rev-vdW-DF2 missed our pass mark (0.2 eV and 25%, with differences under 50% off and 85% right in sign). RPBE met it. Trends between faces are barely tested. No measured case had a halogen, a precursor or a large ligand, or was on Mo or a silicide.", "Against 9 binding energies of H, O and small molecules on Ru, Rh and Ir, derived from measurements, the mean absolute error was 0.33 eV (29% of the mean size) in rev-vdW-DF2, 0.49 (43%) in r²SCAN+rVV10, 0.33 (29%) in optB88-vdW and 0.29 (25%) in RPBE. In rev-vdW-DF2, all of them were too strong. RPBE's error is mostly that of NH₃ and two alkanes, which it binds too weakly or not at all. In rev-vdW-DF2, 7 differences between them of over 0.2 eV (0.61 on average) were 25% off, and 100% had the right sign. So rev-vdW-DF2 missed our pass mark (0.2 eV and 25%, with differences under 50% off and 85% right in sign). Trends between faces are barely tested. No measured case had a halogen, a precursor or a large ligand, or was on Mo or a compound."], "this_network": {"fragments": 22, "steps": {"with a saddle": 25, "with an estimated top": 1, "dropped, since a fragment of theirs falls apart by itself": 2}, "layers": 4}, "how_steps_are_given": "Each functional's list is the reaction energy and the barrier (electronic, in eV), and log10 of the rate constant per second at 200, 300 and 400 °C. All are for the bare face, and count from reactants that lie apart, so crowding changes them. A rate is the constant times each reactant's coverage, and a landing's is for one site at its dose's pressure. The bonds and the prefactor are rev-vdW-DF2's, and the prefactor goes with the electronic barrier at 300 °C. The lists of fastest steps rank only scissions, chosen transfers and desorption, and not additions or most other reverse steps, which may be faster.", "cycle": {"simulation": "rev-vdW-DF2's at 325 °C", "outcome": "self-limited growth", "its last cycle's balance for each Mo atom, to two figures, without traces but with side reactions, which an endless supply of gas can make huge": "8.7 MoF5(g) + 1.7 B2H6(g) + 0.89 BH3(g) → Mo(s) + 0.14 MoF6(g) + 7.5 MoF4(g) + 3.9 BF3(g) + 0.39 BHF2(g) + 6.2 H2(g)", "doubt": "For its gases to leave at 325 °C, the model's crowding has to weaken their binding: MoF4's by at least 1.9 eV. On a real face they may stay, or react in another way.", "route": "One closed route along that cycle's net flows, for one unit of Mo. Others run beside it, so its net reaction needn't be the balance.", "net": {"reaction": "MoF5(g) + 5/6 B2H6(g) → Mo(s) + 5/3 BF3(g) + 5/2 H2(g)", "electronic energy, and free energy at 200, 300 and 400 °C with each gas at 1 bar, in eV": {"rev-vdW-DF2": [-4.59, -5.95, -6.18, -6.42], "r²SCAN+rVV10": [-4.51, -5.86, -6.1, -6.33], "optB88-vdW": [-4.41, -5.76, -6.0, -6.23], "RPBE": [-4.04, -5.4, -5.63, -5.87]}, "agreement": "The functionals agree on the sign at 300 °C, where they differ by up to 0.55 eV, or 9% of its mean size.", "by_other_methods": {"about": "Enthalpy at 298 K, partly from measurement. The gases and the solid's free atoms are in each method, in Gaussians, with rev-vdW-DF2's vibrations. The atoms condense by their elements' measured enthalpies of sublimation (CRC Handbook, 2000), and a compound forms from its elements in rev-vdW-DF2. It has no spin–orbit coupling, whose lowering of a heavy atom would put deposition further downhill. No rate or simulation uses it. Against the tabulated enthalpies of 12 reductions of gaseous halides and oxides by H₂, the mean absolute error was 0.46 eV (20% of the mean size) in ωB97M-V, 0.55 (23%) in ωB97M(2) and 0.35 (15%) in CCSD(T). So ωB97M-V missed our pass mark (0.5 eV and 15%). On the 26 reactions by which the slabs' methods were checked, the mean absolute error was 0.72 eV (21% of the mean size) in ωB97M-V, 0.85 (25%) in ωB97M(2) and 0.32 (9.4%) in CCSD(T). On the 3 that burn ligands, the mean absolute error was 1.68 eV (2.7% of the mean size) in ωB97M-V, 1.68 (2.7%) in ωB97M(2) and 0.32 (2.1%) in CCSD(T) (on the 1 that gave a value). No scored case had Rh or Ir.", "enthalpy_at_25_°C_eV": {"CCSD(T)": -6.74, "ωB97M-V": -6.27, "ωB97M(2)": -5.99}}}, "doses": [{"dose": "MoF5", "sum": "MoF5(g) + 5/3 B* → Mo(s) + 5/3 BF3(g)", "steps": [{"step": "MoF5(g) → MoF5*", "rev-vdW-DF2": [-4.0, 0.0, 3.8, 3.7, 3.7], "r²SCAN+rVV10": [-4.52, 0.0, 3.6, 3.7, 3.7], "optB88-vdW": [-4.08, 0.0, 3.8, 3.7, 3.7], "RPBE": [-2.62, 0.0, 3.8, 3.7, 3.7]}, {"step": "MoF5* → MoF4* + F*, with no saddle by assumption", "note": "Many starts of MoF5* fell apart as they relaxed on the learned potential PET-MAD, so the simulation lets it split and rejoin with no saddle, beside any path that has one. DFT didn't test that.", "reaction_energy_eV": {"rev-vdW-DF2": -0.63, "r²SCAN+rVV10": -0.6, "optB88-vdW": -0.64, "RPBE": -0.44}}, {"step": "MoF4* → MoF3* + F*", "rev-vdW-DF2": [-0.1, 0.51, 7.5, 8.5, 9.1], "r²SCAN+rVV10": [-0.07, 0.53, 7.3, 8.3, 9.0], "optB88-vdW": [-0.1, 0.49, 7.7, 8.6, 9.3], "RPBE": [-0.23, 0.56, 7.0, 8.0, 8.7], "bonds_at_the_saddle": "Mo–F 2.97 Å", "log10_prefactor": 12.9}, {"step": "MoF3* → MoF2* + F*", "rev-vdW-DF2": [-0.44, 0.35, 9.0, 9.7, 10.1], "r²SCAN+rVV10": [-0.51, 0.34, 9.2, 9.8, 10.2], "optB88-vdW": [-0.47, 0.33, 9.2, 9.8, 10.3], "RPBE": [-0.25, 0.53, 7.1, 8.1, 8.8], "bonds_at_the_saddle": "Mo–F 2.26 Å", "log10_prefactor": 12.8}, {"step": "MoF2* → MoF* + F*", "rev-vdW-DF2": [0.3, 0.93, 4.0, 5.7, 6.9], "r²SCAN+rVV10": [0.25, 0.94, 3.9, 5.6, 6.8], "optB88-vdW": [0.3, 0.93, 4.0, 5.7, 7.0], "RPBE": [0.15, 0.79, 5.5, 6.9, 8.0], "bonds_at_the_saddle": "Mo–F 2.29 Å", "log10_prefactor": 13.9}, {"step": "MoF* → Mo* + F*", "rev-vdW-DF2": [0.16, 0.58, 6.5, 7.6, 8.3], "r²SCAN+rVV10": [0.12, 0.62, 6.1, 7.2, 8.0], "optB88-vdW": [0.13, 0.55, 6.8, 7.8, 8.5], "RPBE": [0.41, 0.72, 5.0, 6.3, 7.3], "bonds_at_the_saddle": "Mo–F 2.80 Å", "log10_prefactor": 12.7}, {"step": "B* + F* → BF*", "times": "5/3", "rev-vdW-DF2": [-0.37, 1.07, 1.6, 3.5, 4.9], "r²SCAN+rVV10": [-0.2, 1.28, -0.7, 1.7, 3.4], "optB88-vdW": [-0.35, 1.09, 1.3, 3.4, 4.8], "RPBE": [-0.55, 0.99, 2.5, 4.3, 5.6], "bonds_at_the_saddle": "B–F 2.02 Å", "log10_prefactor": 13.0}, {"step": "BF* + F* → BF2*", "times": "5/3", "rev-vdW-DF2": [0.52, 0.8, 4.3, 5.8, 6.8], "r²SCAN+rVV10": [0.61, 0.89, 3.3, 4.9, 6.1], "optB88-vdW": [0.51, 0.8, 4.3, 5.7, 6.8], "RPBE": [0.43, 0.83, 4.0, 5.5, 6.6], "bonds_at_the_saddle": "F–B 1.86 Å", "log10_prefactor": 12.8}, {"step": "BF2* + F* → BF3*", "times": "5/3", "rev-vdW-DF2": [-0.1, 0.27, 9.0, 9.5, 9.8], "r²SCAN+rVV10": [-0.11, 0.28, 8.9, 9.4, 9.8], "optB88-vdW": [-0.06, 0.29, 8.8, 9.3, 9.7], "RPBE": [-0.06, 0.34, 8.3, 8.9, 9.4], "bonds_at_the_saddle": "B–F 1.83 Å", "log10_prefactor": 11.9}, {"step": "BF3* → BF3(g)", "times": "5/3", "rev-vdW-DF2": [0.65, 0.65, 9.7, 10.8, 11.5], "r²SCAN+rVV10": [0.89, 0.89, 7.1, 8.7, 9.7], "optB88-vdW": [0.66, 0.66, 9.5, 10.7, 11.4], "RPBE": [-0.05, 0.0, 13.0, 13.1, 13.1], "log10_prefactor": 16.5}, {"step": "Mo* → Mo(s)", "reaction_energy_eV": {"rev-vdW-DF2": -1.12, "r²SCAN+rVV10": -1.18, "optB88-vdW": -1.03, "RPBE": -0.99}}]}, {"dose": "B2H6", "sum": "5/6 B2H6(g) → 5/2 H2(g) + 5/3 B*", "steps": [{"step": "B2H6(g) → 2 BH3*", "times": "5/6", "rev-vdW-DF2": [-3.9, 0.0, 5.2, 5.1, 5.1], "r²SCAN+rVV10": [-4.21, 0.0, 5.2, 5.1, 5.1], "optB88-vdW": [-3.69, 0.0, 5.2, 5.1, 5.1], "RPBE": [-2.94, 0.0, 5.2, 5.1, 5.1]}, {"step": "BH3* → BH2* + H*", "times": "5/3", "rev-vdW-DF2": [-0.2, 0.4, 10.1, 10.7, 11.2], "r²SCAN+rVV10": [-0.29, 0.36, 10.5, 11.1, 11.5], "optB88-vdW": [-0.17, 0.42, 9.8, 10.5, 11.0], "RPBE": [-0.19, 0.35, 10.6, 11.1, 11.5], "bonds_at_the_saddle": "B–H 1.78 Å", "log10_prefactor": 14.2}, {"step": "BH2* → BH* + H*", "times": "5/3", "rev-vdW-DF2": [0.1, 0.41, 9.3, 10.0, 10.5], "r²SCAN+rVV10": [0.04, 0.4, 9.4, 10.1, 10.5], "optB88-vdW": [0.12, 0.42, 9.2, 9.9, 10.4], "RPBE": [0.12, 0.38, 9.6, 10.3, 10.7], "bonds_at_the_saddle": "B–H 1.79 Å", "log10_prefactor": 13.6}, {"step": "BH* → B* + H*", "times": "5/3", "rev-vdW-DF2": [-0.02, 0.42, 8.9, 9.6, 10.1], "r²SCAN+rVV10": [-0.08, 0.39, 9.2, 9.9, 10.3], "optB88-vdW": [0.0, 0.47, 8.4, 9.2, 9.7], "RPBE": [0.01, 0.44, 8.7, 9.4, 9.9], "bonds_at_the_saddle": "B–H 1.79 Å", "log10_prefactor": 13.3}, {"step": "2 H* → H2*, with no saddle by assumption", "times": "5/2", "note": "Many starts of H2* fell apart as they relaxed on the learned potential PET-MAD, so the simulation lets it split and rejoin with no saddle, beside any path that has one. DFT didn't test that.", "reaction_energy_eV": {"rev-vdW-DF2": 1.01, "r²SCAN+rVV10": 1.13, "optB88-vdW": 0.99, "RPBE": 0.95}}, {"step": "H2* → H2(g)", "times": "5/2", "rev-vdW-DF2": [0.4, 0.4, 10.5, 11.1, 11.6], "r²SCAN+rVV10": [0.49, 0.49, 9.5, 10.3, 10.9], "optB88-vdW": [0.35, 0.35, 11.0, 11.6, 11.9], "RPBE": [0.21, 0.21, 12.6, 12.8, 13.0], "log10_prefactor": 14.7}]}]}, "competing_reactions": {"fastest_steps_of_each_reactant_and_ligand": {"MoF5*": [{"step": "MoF5* → MoF4* + F*", "rev-vdW-DF2": [-0.63, 0.09, 11.3, 11.4, 11.6], "r²SCAN+rVV10": [-0.6, 0.08, 11.4, 11.6, 11.7], "optB88-vdW": [-0.64, 0.09, 11.3, 11.5, 11.6], "RPBE": [-0.44, 0.13, 10.9, 11.1, 11.3], "bonds_at_the_saddle": "Mo–F 2.15 Å", "log10_prefactor": 12.3}, {"step": "MoF5* + BH2* → MoF4* + BH2F*", "note": "Its top is the highest of several saddles.", "rev-vdW-DF2": [-0.36, 0.79, 4.1, 5.6, 6.7], "r²SCAN+rVV10": [-0.2, 0.83, 3.7, 5.3, 6.4], "optB88-vdW": [-0.35, 0.78, 4.2, 5.7, 6.7], "RPBE": [-0.25, 0.84, 3.6, 5.2, 6.3], "bonds_at_the_saddle": "Mo–F 2.19 Å, F–B 1.76 Å", "log10_prefactor": 12.6}, {"step": "MoF5* + B* → MoF4* + BF*", "rev-vdW-DF2": [-1.0, 1.15, 1.1, 3.2, 4.7], "r²SCAN+rVV10": [-0.8, 1.26, 0.0, 2.4, 4.0], "optB88-vdW": [-0.99, 1.15, 1.2, 3.3, 4.8], "RPBE": [-1.0, 1.18, 0.9, 3.0, 4.6], "bonds_at_the_saddle": "Mo–F 2.27 Å, F–B 1.80 Å", "log10_prefactor": 13.4}, {"step": "MoF5* → MoF5(g)", "rev-vdW-DF2": [4.0, 4.0, -23.3, -16.0, -11.0], "r²SCAN+rVV10": [4.52, 4.52, -28.8, -20.6, -14.8], "optB88-vdW": [4.08, 4.08, -24.1, -16.7, -11.6], "RPBE": [2.62, 2.62, -8.6, -3.9, -0.6], "log10_prefactor": 19.2}], "BH3*": [{"step": "BH3* → BH2* + H*", "values": "as above"}, {"step": "BH3* + F* → BH2* + HF*", "rev-vdW-DF2": [1.48, 1.75, -3.2, -0.1, 2.1], "r²SCAN+rVV10": [1.59, 1.88, -4.5, -1.2, 1.1], "optB88-vdW": [1.56, 1.84, -4.1, -0.9, 1.4], "RPBE": [1.27, 1.61, -1.7, 1.2, 3.1], "bonds_at_the_saddle": "B–H 1.82 Å, H–F 1.23 Å", "log10_prefactor": 15.3}, {"step": "BH3* → BH3(g)", "rev-vdW-DF2": [2.97, 2.97, -14.5, -9.0, -5.2], "r²SCAN+rVV10": [3.18, 3.18, -16.7, -10.9, -6.8], "optB88-vdW": [2.81, 2.81, -12.8, -7.6, -4.0], "RPBE": [2.44, 2.44, -8.8, -4.4, -1.3], "log10_prefactor": 17.1}]}, "the_precursor_alone": {"about": "One dose and purge of the precursor on the clean face at 400 °C, in rev-vdW-DF2's simulation.", "gases_given_off_less_taken_up_per_nm2": {"MoF5(g)": -5.7, "MoF4(g)": 1.6, "MoF6(g)": 1.3}, "left_on_each_nm2": {"F*": 14}, "doubt": "For its gases to leave at 400 °C, the model's crowding has to weaken their binding: MoF4's by at least 1.6 eV. On a real face they may stay, or react in another way.", "one_of_its_routes": "MoF5(g) → 1/2 MoF6(g) + 1/2 MoF4(g)", "steps": [{"step": "MoF5(g) → MoF5*", "values": "as above"}, {"step": "MoF5* → MoF4* + F*, with no saddle by assumption", "times": "1/2", "values": "as above"}, {"step": "MoF5* + F* → MoF6*", "times": "1/2", "rev-vdW-DF2": [1.88, -13.0, -8.2, -4.9], "r²SCAN+rVV10": [1.93, 2.48, -12.4, -7.8, -4.5], "optB88-vdW": [1.82, 2.42, -11.8, -7.3, -4.1], "RPBE": [1.62, 1.92, -6.4, -2.8, -0.3], "bonds_at_the_saddle": "Mo–F 3.35 Å", "log10_prefactor": 14.0}, {"step": "MoF6* → MoF6(g)", "times": "1/2", "rev-vdW-DF2": [2.59, 2.59, -11.7, -7.1, -3.8], "r²SCAN+rVV10": [3.37, 3.37, -20.0, -13.9, -9.7], "optB88-vdW": [2.81, 2.81, -14.0, -8.9, -5.4], "RPBE": [1.46, 1.46, 0.3, 2.9, 4.6], "log10_prefactor": 15.7}, {"step": "MoF4* → MoF4(g)", "times": "1/2", "rev-vdW-DF2": [4.34, 4.34, -26.1, -18.2, -12.7], "r²SCAN+rVV10": [4.5, 4.5, -27.8, -19.6, -13.9], "optB88-vdW": [4.35, 4.35, -26.2, -18.3, -12.8], "RPBE": [2.77, 2.77, -9.4, -4.5, -1.0], "log10_prefactor": 19.9}]}, "by_thermodynamics": {"about": "Each reactant's most favourable overall reaction by itself or with the film, whatever its rate, among the calculated solids and this network's gases, by rev-vdW-DF2's free energy at 300 °C.", "MoF5": {"reaction": "MoF5(g) → 1/6 Mo(s) + 5/6 MoF6(g)", "electronic energy, and free energy at 200, 300 and 400 °C with each gas at 1 bar, in eV": {"rev-vdW-DF2": [-0.58, -0.21, -0.13, -0.06], "r²SCAN+rVV10": [-0.43, -0.06, 0.01, 0.08], "optB88-vdW": [-0.53, -0.16, -0.09, -0.02], "RPBE": [-0.28, 0.09, 0.17, 0.24]}, "agreement": "The functionals disagree on the sign at 300 °C, where they differ by up to 0.30 eV."}, "B2H6": {"reaction": "2 Mo(s) + B2H6(g) → 2 MoB(s) + 3 H2(g)", "electronic energy, and free energy at 200, 300 and 400 °C with each gas at 1 bar, in eV": {"rev-vdW-DF2": [-2.15, -3.48, -3.68, -3.89], "r²SCAN+rVV10": [-2.09, -3.41, -3.61, -3.82], "optB88-vdW": [-1.77, -3.1, -3.3, -3.51], "RPBE": [-1.76, -3.09, -3.29, -3.5]}, "agreement": "The functionals agree on the sign at 300 °C, where they differ by up to 0.39 eV, or 11% of its mean size."}}, "decomposition_in_the_gas": {"method": "Single points in Gaussian bases in our DFT code, on PBE0-D3(BJ) structures, for the single steps that a search with the learned potential OrbMol-v2 found likeliest. Saddles have transition-state theory's rates, and bonds that break without one a ceiling, from rejoining at every collision. The rates are for 10 Pa of the vapour in 100 Pa of N2, and are forward ones alone, so less is lost where the products rejoin. Surfaces, chains and routes of several steps aren't counted, and can be far faster. Against 5 measured rates of silanes' and aluminium alkyls' eliminations at high pressure, the rates were off by a mean factor of 18.1 in ωB97M-V, 19.8 in PBE0-D3(BJ) and 86.0 in r²SCAN-D4. As free-energy barriers, in ωB97M-V, 8 differences between them of over 0.2 eV (0.68 on average) were 29% off, and 100% had the right sign. So ωB97M-V missed our pass mark (tenfold, with differences under 50% off and 85% right in sign). No transition metal's rate was checked, nor the slowing at low pressure. These rates aren't in the simulation.", "MoF5": {"fastest_at_400_°C": "MoF5 → MoF4 + F", "log10 of a ceiling on the calculated channels' forward rate per second at 200, 300 and 400 °C": {"ωB97M-V": [-25.5, -18.1, -12.9], "PBE0-D3(BJ)": [-25.1, -17.8, -12.7], "r²SCAN-D4": [-29.7, -21.5, -15.8], "ωB97M(2)": [-26.7, -18.9, -13.6], "CCSD(T)": [-25.3, -17.9, -12.8]}, "notes_on_the_results": {"doubts": ["The splitting of Mo2F10 or Mo3F15 isn't counted as decomposition. In ωB97M-V, 0.483% of the formula units in 10 Pa are single MoF5 at 100 °C, and 100% at 400 °C. The total lacks their reactions with each other, and the oligomers' own channels."]}}, "B2H6": {"fastest_at_400_°C": "BH3 → BH + H2", "doubts": ["These are the rates of the route through single BH3 alone, and neither the vapour's rate nor a ceiling on it: at 300 °C it's mostly oligomers, which may decompose far faster by themselves.", "The splitting of B2H6 isn't counted as decomposition. In ωB97M-V, under 0.1% of the formula units in 10 Pa are single BH3 at 100 °C, and 12.3% at 400 °C. The total lacks their reactions with each other, and the oligomers' own channels."], "log10 of the calculated channels' forward rate per second at 200, 300 and 400 °C": {"ωB97M-V": [-31.9, -23.5, -17.6], "PBE0-D3(BJ)": [-34.6, -25.7, -19.4], "r²SCAN-D4": [-33.9, -25.1, -19.0], "ωB97M(2)": [-32.9, -24.3, -18.2], "CCSD(T)": [-30.6, -22.4, -16.6]}}}}, "simulated_growth": {"about": "Simulated every 25 °C. Growth is the metal's atoms a nm² in the last cycle, and counts from 0.15. It's unlimited, as in chemical vapour deposition, if it's over 30 or if a dose of the precursor by itself still deposits over a quarter as much after 200 to 1,900 s of it, on the shared steps, which lack any traps or routes that this cycle's add. That deposit may then still be changing, by tenfold or more. What one reactant deposits otherwise is named at about that share, and etching is a net loss of the metal. Such rates assume an endless supply of gas. Self-limited growth needn't be saturated, since the cycle may clear the residues that stop a reactant by itself. A window is where growth is self-limited, the metal's share of the deposit is within 9 at.% of the film's, the precursor doesn't go on depositing with its residues, and no foreign solid is named. One is named only if it's favoured at the end of every dose (in unlimited growth, of the precursor's), among the elements and the incomplete set of compounds, nearly all binary, that were calculated. The face also has to hold over one atom a nm² of each of its foreign elements, even if only in whole ligands, so a solid may be favoured within a window too. Of several, the one that gains most for each of its atoms is named, though another may be more stable. All four functionals put every checked deposition from a halide, a carbonyl or RuO4 too far uphill, by about half of its enthalpy's mean size, so a lack of growth, or etching, may be false even where they agree.", "doubt": "MoF4 leaves as fast as its vapour pressure in the model allows at 100 °C in rev-vdW-DF2; 175 to 275 °C in r²SCAN+rVV10; 150 to 225 °C in optB88-vdW. That rate is an upper bound, and the pressure can be several powers of ten off, so any etching, onset or end of growth there is unsure. Growth counts as self-limited at 250 and 300 to 650 °C in r²SCAN+rVV10, though it's unlimited at a lower temperature. Only thresholds tell the two apart, so it may still rise in step with the dose. ", "rev-vdW-DF2": {"outcomes": {"50 to 100 °C": "no growth of Mo, with solid MoB2 favoured", "125 °C": "no growth of Mo, with solid MoB favoured", "150 to 175 °C": "self-limited growth, with solid MoB favoured", "200 °C": "no growth of Mo, with solid MoB favoured", "225 °C": "no growth of Mo", "250 to 650 °C": "self-limited growth"}, "°C": [100, 150, 200, 250, 300, 350, 400], "Mo in a cycle": [0, 0.39, 0.053, 0.25, 3.5, 10, 14], "Mo from the precursor alone": [0, 0, 0, 0, 0, 0, 0], "at_125_°C_where_the_cycles_give_no_growth": {"left_on_each_nm2": {"B*": 24, "F*": 14, "H*": 7.3}, "most_limiting_step": "B* + F* → BF*, in the dose and purge of MoF5. Its barrier on the bare face is 1.07 eV. Made ten times faster both ways, it raises the growth a few cycles later from 0.099 to 1.4, the most of 16 tried that pile up no residue. Over the last 20 of 200 more cycles the mean growth is 1.4 with that haste, and 0.099 without."}}, "r²SCAN+rVV10": {"outcomes": {"50 to 150 °C": "no growth of Mo, with solid MoB2 favoured", "175 to 225 °C": "unlimited growth, with solid MoB favoured", "250 °C": "self-limited growth, with solid MoB favoured", "275 °C": "no growth of Mo", "300 to 650 °C": "self-limited growth"}, "°C": [100, 150, 200, 250, 300, 350, 400], "Mo in a cycle": [0.0072, 0.13, 1.6, 2.0, 0.73, 2.2, 2.8], "Mo from the precursor alone": [0.011, 0.073, 0.73, 0, 0, 0, 0], "at_150_°C_where_the_cycles_give_no_growth": {"left_on_each_nm2": {"B*": 24, "H*": 12, "F*": 9.5, "MoF5*": 1.2}, "most_limiting_step": "MoF5* + BH2* → MoF4* + BH2F*, in the dose and purge of B2H6. Its barrier on the bare face is 0.83 eV. Made ten times faster both ways, it raises the growth a few cycles later from 0.13 to 0.65, the most of 14 tried that pile up no residue. Over the last 20 of 200 more cycles the mean growth is 0.23 with that haste, and 0.13 without."}}, "optB88-vdW": {"outcomes": {"50 to 100 °C": "no growth of Mo, with solid MoB2 favoured", "125 °C": "self-limited growth, with solid MoB2 favoured", "150 to 200 °C": "self-limited growth, with solid MoB favoured", "225 °C": "no growth of Mo", "250 to 650 °C": "self-limited growth"}, "°C": [100, 150, 200, 250, 300, 350, 400], "Mo in a cycle": [0.017, 1.9, 2.4, 0.3, 2.4, 7.4, 13], "Mo from the precursor alone": [0.021, 0.23, 0, 0, 0, 0, 0], "at_100_°C_where_the_cycles_give_no_growth": {"left_on_each_nm2": {"B*": 24, "F*": 4.3, "H*": 3.1, "MoF5*": 1.5}, "most_limiting_step": "B* + F* → BF*, in the dose and purge of MoF5. Its barrier on the bare face is 1.09 eV. Made ten times faster both ways, it raises the growth a few cycles later from 0.018 to 0.053, the most of 15 tried that pile up no residue. Over the last 20 of 200 more cycles the mean growth is 0.06 with that haste, and 0.017 without."}}, "RPBE": {"outcomes": {"50 to 100 °C": "no growth of Mo, with solid MoB2 favoured", "125 to 200 °C": "no growth of Mo, with solid MoB favoured", "225 °C": "no growth of Mo", "250 to 500 °C": "self-limited growth", "525 to 650 °C": "etching"}, "°C": [100, 150, 200, 250, 300, 350, 400], "Mo in a cycle": [0, 0, 0.007, 0.35, 2.0, 2.6, 1.3], "Mo from the precursor alone": [0, 0, 0, 0, 0, 0, -0.5], "at_225_°C_where_the_cycles_give_no_growth": {"left_on_each_nm2": {"B*": 24, "F*": 6.8}, "most_limiting_step": "B* + F* → BF*, in the dose and purge of MoF5. Its barrier on the bare face is 0.99 eV. Made ten times faster both ways, it raises the growth a few cycles later from 0.037 to 0.31, the most of 20 tried that pile up no residue. Over the last 20 of 200 more cycles the mean growth is 0.31 with that haste, and 0.037 without."}}, "rev-vdW-DF2, if every adsorbate crowds every other": {"50 to 225 °C": "no growth of Mo, with solid MoB favoured", "250 to 350 °C": "no growth of Mo, with solid MoB2 favoured", "375 to 475 °C": "self-limited growth", "500 to 650 °C": "no growth of Mo, with solid MoB2 favoured"}, "rev-vdW-DF2, if a metal atom can join or leave the film with one halogen, as at a kink": {"50 to 100 °C": "no growth of Mo, with solid MoB2 favoured", "125 °C": "no growth of Mo, with solid MoB favoured", "150 to 175 °C": "self-limited growth, with solid MoB favoured", "200 °C": "no growth of Mo, with solid MoB favoured", "225 to 650 °C": "self-limited growth"}}, "one_simulated_cycle": {"about": "Cycle 5 of rev-vdW-DF2's simulation at 325 °C, on each nm². Only the largest amounts are given.", "doses": [{"dose": "MoF5", "gases_given_off_less_taken_up": {"MoF5(g)": -60, "MoF4(g)": 52, "BF3(g)": 24, "MoF6(g)": 1.0}, "left_after_its_purge": {"F*": 14}}, {"dose": "B2H6", "gases_given_off_less_taken_up": {"H2(g)": 43, "B2H6(g)": -12, "BH3(g)": -6.2, "BF3(g)": 2.9, "BHF2(g)": 2.8, "BH2F(g)": 0.085}, "left_after_its_purge": {"B*": 24, "F*": 0.056}}]}, "simulated_window_up_to_400_°C": {"rev-vdW-DF2": "250 to 400 °C", "r²SCAN+rVV10": "300 to 400 °C", "optB88-vdW": "250 to 400 °C", "RPBE": "250 to 400 °C", "agreement": "All have one, and share 300 to 400 °C.", "rev-vdW-DF2, if every adsorbate crowds every other": "375 to 400 °C", "rev-vdW-DF2, if a metal atom can join or leave the film with one halogen, as at a kink": "225 to 400 °C", "solids_within_a_cycle": "At 325 °C rev-vdW-DF2 favours solid B after B2H6, by 2.30 eV an atom. The model keeps such atoms on top, for another dose to remove, so a real film may be less pure, or that solid.", "self-limited growth, without the window's other conditions": {"rev-vdW-DF2": "150 to 175 and 250 to 400 °C", "r²SCAN+rVV10": "250 and 300 to 400 °C", "optB88-vdW": "125 to 200 and 250 to 400 °C", "RPBE": "250 to 400 °C"}}}